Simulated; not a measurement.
{"formula": "GaSnTaO6", "space_group": "P-31c", "property": "elastic stiffness", "method": {"name": "r²SCAN, from the stresses under strains of about 1% with the atoms relaxed, at 0 K", "program": "dft", "known_error": "In our tests of r²SCAN on semiconductors and insulators without moments, the bulk modulus was typically 6% from the measured one (167 crystals), and the shear modulus 4%, mostly too high (57)."}, "notes": ["The constants are the independent ones, in Voigt's notation, with x along a and y in the plane of a and b.", "The first three moduli are a polycrystal's, as Hill's means of Reuss's and Voigt's bounds, and they give the sound speeds and the Debye temperature. The hydrostatic bulk modulus is a single crystal's, in the limit of zero pressure. The minimum conductivity is Cahill's estimate of what vibrations alone would carry in the same solid fully disordered, at high temperature, and isn't the crystal's.", "An elastically stable crystal can still have unstable vibrations.", "The values leave out spin–orbit coupling.", "The remaining notes are on the crystal's structure and ground state.", "In a wide-gap oxide of Ti, V, Nb, Ta, Mo or W, the gap in r²SCAN is typically 0 to 15% below the measured edge of absorption, by our tests."], "structure": {"cell": {"a": 5.062, "c": 8.985}, "sites": [["Ga", "2c", "1/3", "2/3", 0.25], ["Sn", "2b", 0, 0, 0], ["Ta", "2d", "2/3", "1/3", 0.25], ["O", "12i", 0.0005, 0.3407, 0.6309]], "relaxed_in": "r²SCAN", "starting_structure": "a calculated one from the Alexandria database"}, "values": {"bulk_modulus_GPa": 217, "shear_modulus_GPa": 105, "young_modulus_GPa": 272, "poisson_ratio": 0.29, "elastically_stable": true, "elastic_constants_GPa": {"C11": 376, "C12": 166, "C13": 151, "C33": 285, "C44": 119, "C15": 5.2}, "density_g_per_cm3": 7.75, "hydrostatic_bulk_modulus_GPa": 214, "bulk_modulus_bounds_GPa": [214, 219], "shear_modulus_bounds_GPa": [104, 106], "universal_anisotropy_index": 0.14, "bulk_over_shear_modulus": 2.06, "young_moduli_along_x_y_z_GPa": [270, 270, 200], "linear_compressibilities_along_x_y_z_per_TPa": [1.23, 1.23, 2.2], "longitudinal_sound_speed_km_per_s": 6.79, "transverse_sound_speed_km_per_s": 3.68, "mean_sound_speed_km_per_s": 4.11, "debye_temperature_K": 549, "minimum_lattice_thermal_conductivity_W_per_m_K": 1.6}, "ground_state": {"method": "r²SCAN", "program": "dft", "energy_above_hull_meV_per_atom": 83, "magnetic_order": "none"}, "run_times": {"this_property": ["r²SCAN relaxation in a fixed cell for the elastic constants, 5 runs (18 atoms, 144 k-points): from 8 s (2 steps) to 34 s (5 steps) on 16 vCPUs, summing to 92 s."]}}